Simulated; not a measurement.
{"formula": "BaAu2In", "space_group": "R-3m", "property": "relaxed structure and formation energy", "method": {"name": "r²SCAN", "program": "dft", "known_error": "On alloys and other crystals with few anions or none in our tests, it missed measured formation enthalpies by 0.05 eV per atom and volumes by 1.5% on average. Its competing phases and elements may have used any of our builds. Put on one zero, their energies agreed within 0.13 meV per atom in nine of ten, but about one magnetic run in fifty ended in another state."}, "notes": ["The values with spin–orbit coupling rest on a further run, with no atom moved. All the others leave it out.", "The hull is built from a list of measured and predicted phases of these elements, in the same method. Most of those were relaxed by a learned potential and then loosely by DFT, which in a few left the potential's cell as it was.", "In our tests the cohesive energies of 22 transition metals missed by 0.4 eV per atom on average, and a compound carries its elements' errors in proportion.", "The states at the Fermi level are averaged over about 0.1 eV.", "The formation energy is relative to bcc Ba, fcc Au and tetragonal In."], "structure": {"cell": {"a": 4.79, "c": 16.804}, "sites": [["Ba", "3a", 0, 0, 0], ["Au", "6c", 0, 0, 0.2041], ["In", "3b", 0, 0, 0.5]], "relaxed_in": "r²SCAN", "before_relaxation": {"source": "a guess, made by putting other elements into a known structure and scaling its cell", "space_group": "R-3m", "cell": {"a": 4.639, "c": 18.539}, "sites": [["Ba", "3a", 0, 0, 0], ["Au", "6c", 0, 0, 0.1855], ["In", "3b", 0, 0, 0.5]]}}, "values": {"formation_energy_eV_per_atom": -0.638, "energy_above_hull_meV_per_atom": 79, "cohesive_energy_eV_per_atom": 3.46, "band_gap_eV": 0.0, "states_at_fermi_level_per_eV_per_atom": 0.49, "unenhanced_sommerfeld_coefficient_mJ_per_K2_per_mol_of_atoms": 1.15, "density_g_per_cm3": 9.64, "volume_Å3_per_atom": 27.83, "magnetic_order": "none", "formation_energy_with_spin_orbit_eV_per_atom": -0.639, "band_gap_with_spin_orbit_eV": 0.0, "states_at_fermi_level_with_spin_orbit_per_eV_per_atom": 0.48, "dimensions_of_bonding": 3, "is_polar": false, "nearest_neighbours_Å": {"Au–In": 2.84, "Ba–Au": 3.43}, "neighbours": {"Ba": "8 Au (2 at 3.43 and 6 at 3.52 Å) and 6 In at 3.94 Å", "Au": "3 In at 2.84 Å, 3 Au at 3.04 Å and 4 Ba (1 at 3.43 and 3 at 3.52 Å)", "In": "6 Au at 2.84 Å and 6 Ba at 3.94 Å [distorted icosahedron]"}, "lowest_mixture_of_other_formulas": [{"formula": "BaAu2In2", "space_group": "Pnma", "share_of_atoms": 0.625, "formation_energy_eV_per_atom": -0.658, "structure_is_from": "the Materials Project"}, {"formula": "BaAu2", "space_group": "P6/mmm", "share_of_atoms": 0.375, "formation_energy_eV_per_atom": -0.816, "structure_is_from": "the Materials Project"}], "energy_above_that_mixture_meV_per_atom": 79}, "notes_on_the_results": {"notes": ["DFT reaches this structure both by itself and after a learned potential has taken the relaxation's first steps. No distortion of lower symmetry was looked for, except any that an order of spins or orbitals brings, so the crystal may be unstable against one.", "Another structure of this formula, one from Alexandria in space group Pnma, lies 36 meV per atom below the crystal. That structure has a formation energy of −0.675 eV per atom and 26.8 Å³ per atom, and is listed with 16 atoms in its primitive cell. On its own mesh of k-points, that structure's gap is zero in r²SCAN.", "No lower state came from starting with parallel spins."]}, "run_times": {"relaxation_and_ground_state": ["The learned potential PET-MAD, first guess at the structure, which DFT may not use (4 atoms): 13 s on 4 vCPUs (AMD EPYC).", "r²SCAN single point, 5 runs (4 atoms): from 10 s (320 k-points, light settings) to 17 s (320 k-points, spin-polarised, light settings) on 4 vCPUs (Intel Xeon), summing to 67 s.", "r²SCAN relaxation, 3 runs (4 atoms): from 11 s (196 k-points, 2 steps) to 17 s (432 k-points, 5 steps) on 4 vCPUs (Intel Xeon), summing to 41 s.", "r²SCAN relaxation (4 atoms, 1,960 k-points, 5 steps): 11 s on 16 vCPUs (AMD EPYC).", "r²SCAN single point with band energies (4 atoms, 448 k-points, bands at 196 k-points): 36 s on 4 vCPUs (Intel Xeon).", "r²SCAN single point with density of states (4 atoms, 1,600 k-points): 44 s on 4 vCPUs (Intel Xeon).", "r²SCAN+SOC single point with density of states (4 atoms, 1,600 k-points): 31 s on 16 vCPUs (Intel Xeon).", "Together these used 25 vCPU-minutes."]}}